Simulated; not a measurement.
{"formula": "Nb3TeBr4Cl3", "space_group": "P3m1", "property": "refractive index and optical absorption", "method": {"name": "r²SCAN+rVV10 by independent particles, moved to HSE06's gap, without excitons, local fields, phonons or spin–orbit coupling", "program": "dft", "known_error": "In our tests on 54 crystals with direct gaps over 1.2 eV, it missed the refractive index measured below the gap by 3% on average, while Abbe numbers were about a quarter too high, and absorption near the edge was often only half the measured."}, "notes": ["Local fields would lower the index and the absorption most for light polarised perpendicular to its layers. In our tests on four layered semiconductors, that index less the one within the layers was 0.2 to 0.6 too high, so a large birefringence may be half the real one, and a small one many times too small or of the wrong sign. If p, d or f levels of Te form a band edge, spin–orbit coupling mixes them, which can brighten a weak or forbidden transition, though not one that parity forbids, and can shrink the spread between polarisations.", "The onsets share the error of HSE06's gap. We have no test on such crystals, and in our tests on other compounds of early transition metals HSE06 was usually wider than the measured gap, mostly an edge of absorption, by 0.4 to 1.0 eV."], "caution": "Some of these results are doubtful; see the notes after them.", "values": {"refractive_index_at_long_wavelengths": 2.59, "electronic_permittivity": 6.71, "refractive_index_at_589_nm": 2.51, "refractive_index_at_589_nm_by_polarisation": {"across c": 2.41, "along c": 2.69}, "birefringence_at_long_wavelengths": 0.314, "birefringence_at_589_nm": 0.28, "abbe_number": null, "onset_of_direct_absorption_at_1_per_μm_eV": 1.59, "onset_above_band_gap_eV": 0.0, "onset_of_direct_absorption_at_10_per_μm_eV": 1.91, "direct_absorption_at_589_nm_per_μm": 4.3, "efficiency_of_an_ideal_solar_cell_0.5_μm_thick_by_direct_absorption_percent": 26.5}, "structure": {"cell": {"a": 7.103, "c": 6.597}, "sites": [["Nb", "3d", 0.1362, 0.8638, 0], ["Te", "1a", 0, 0, 0.3199], ["Br", "1b", "1/3", "2/3", 0.7745], ["Br", "3d", 0.5013, 0.4987, 0.2148], ["Cl", "3d", 0.8358, 0.1642, 0.7657]], "relaxed_in": "r²SCAN+rVV10", "starting_structure": "a calculated one, made by putting other elements into a structure from the Materials Project or the Crystallography Open Database and relaxing it with the learned potential PET-OMat"}, "ground_state": {"method": "r²SCAN+rVV10", "program": "dft", "energy_above_hull_meV_per_atom": 2, "magnetic_order": "none"}, "notes_on_the_results": {"notes": ["Every transition is moved up by 0.66 eV, which makes the least direct gap 1.59 eV, as in HSE06. That is also its band gap.", "The transition across r²SCAN+rVV10's least direct gap, at M, is weak: its Kane energy 2|p|²/m is 0.08 eV, as a mean over polarisations (0.11 across c and 0.00 along c). The first transition at that point whose mean Kane energy is 1 eV or more lies 2.16 eV higher.", "Some polarisation reaches 1 per μm at 1.59 eV, but from 2.18 to 2.34 eV none does, and only at 2.36 eV do they all. By axis, it is first reached at 1.59 eV across c and 2.34 eV along c. In between, the strongest absorption falls back to 0.00 per μm, at 2.27 eV.", "Up to 9 eV, the mean ε₂, smoothed by 0.1 eV, has 6 peaks, of which the lowest in energy and the most prominent are 2.6 at 1.8 eV, 3.1 at 2.5 eV, 9.1 at 3.7 eV and 6.9 at 5.4 eV.", "Light of 589 nm lies above the direct gap, so the index there is the real part of a complex one, which we haven't tested and which can change fast with the wavelength. The mean index rises by 0.0008 from 656 to 486 nm, for an Abbe number of 1807.0, which doesn't count, since the crystal absorbs at or near those wavelengths.", "Sunlight (AM1.5G) offers 26.0 mA/cm² above the band gap of 1.59 eV, of which a film 500 nm thick on a mirror, with no reflection at its front, absorbs 22.5. With only the radiative loss of a perfect absorber with that gap, a film's efficiency would be 26.5%.", "A weaker band lies below the main absorption, and the onset at 1 per μm may be either's.", "The remaining notes are on the crystal's structure and ground state.", "At its size, the gap in r²SCAN+rVV10 is typically 20 to 40% too narrow, by our tests, and can be under half the real one."]}, "run_times": {"this_property": ["HSE06 single point with band energies (11 atoms, 4×4×4 k-mesh, bands at 2 k-points): 51 s on 16 vCPUs (Intel Xeon).", "r²SCAN+rVV10 single point with independent-particle optics (11 atoms, 150 k-points, 120 bands, k·p interpolation between the k-points): 95 s on 4 vCPUs (Intel Xeon).", "r²SCAN+rVV10 single point with independent-particle optics (11 atoms, 150 k-points, 1 k-point for the optics, 33 empty bands): 54 s on 4 vCPUs (Intel Xeon).", "Together these used 24 vCPU-minutes."]}}